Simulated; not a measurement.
{"formula": "PdAg4Au2", "space_group": "Cmmm", "property": "plasma frequency and Fermi velocity", "method": {"name": "r²SCAN", "program": "The DFT code and BoltzTraP2 26.3.1", "known_error": "In our tests on 28 metals, its plasma frequencies missed the measured ones by 13% in the median and were mostly too high, most of all in the magnets Fe and FeSn, at 1.7 and 2.6 times the measured."}, "notes": ["BoltzTraP2 interpolated the bands from 351 irreducible k-points. The sums over the Fermi surface are at 300 K, without spin–orbit coupling. The plasma frequency is Drude's, unscreened. All electrons are taken to have one mean free path λ, which isn't calculated. Correlations that make electrons heavier are left out."], "structure": {"cell": {"a": 2.859, "b": 22.087, "c": 4.005}, "sites": [["Pd", "2a", 0, 0, 0], ["Ag", "4i", 0, 0.1311, 0], ["Ag", "4j", 0, 0.4359, 0.5], ["Au", "4j", 0, 0.3038, 0.5]], "relaxed_in": "r²SCAN", "starting_structure": "a calculated one from the Alexandria database"}, "values": {"plasma_frequency_eV": 6.72, "rms_fermi_velocity_1e5_m_per_s": 11.0, "resistivity_times_mean_free_path_1e-16_ohm_m2": 12.3, "lowest_plasma_frequency_eV": 4.9, "highest_plasma_frequency_eV": 8.14, "resistivity_times_mean_free_path_along_best_axis_1e-16_ohm_m2": 7.91, "resistivity_times_mean_free_path_along_worst_axis_1e-16_ohm_m2": 22.6}, "ground_state": {"method": "r²SCAN", "program": "dft", "energy_above_hull_meV_per_atom": 89, "magnetic_order": "none"}, "notes_on_the_results": {"notes": ["The plasma frequency is 8.14 eV along a, 6.72 along b and 4.90 along c, with a root mean square of 6.72. On their own k-mesh, these sums have 0.26 states per eV and atom at the Fermi level.", "The resistivity times λ is 7.91 × 10⁻¹⁶ Ω m² along a, 13.7 along b and 22.6 along c, with a harmonic mean of 12.3."]}, "run_times": {"this_property": ["r²SCAN single point with band energies (7 atoms, 450 k-points, bands at 135 k-points): 38 s on 4 vCPUs (Intel Xeon).", "r²SCAN single point with band energies, 2 runs (7 atoms, 450 k-points): 11 s (bands at 320 k-points) and 19 s (bands at 351 k-points) on 16 vCPUs.", "BoltzTraP2, band interpolation and Boltzmann transport, 2 runs (7 atoms): 13 s (7 bands, 135 irreducible k-points) and 15 s (8 bands, 351 irreducible k-points) on 4 vCPUs (AMD EPYC).", "Together these used 12 vCPU-minutes."]}}